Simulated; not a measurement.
{"formula": "TaHS2", "space_group": "R3m", "property": "spin–orbit splittings at the band edges", "method": {"name": "r²SCAN with spin–orbit coupling", "program": "dft", "known_error": "In our tests on 11 semiconductors with no atom heavier than tellurium, r²SCAN's split-off energies were typically 5% under the measured ones (in Carrier and Wei, arXiv:cond-mat/0403409), while its gaps are usually too narrow, and its spin splittings have had only one test against measurement (Sakano et al., arXiv:1205.3005)."}, "notes": ["The bands, and so the gap, were made self-consistent with spin–orbit coupling, with no atom moved.", "Coordinates of k are in the reciprocal axes of the conventional cell.", "The remaining notes are on the crystal's structure and ground state.", "The gap in r²SCAN+rVV10 is typically 20 to 30% too narrow, by our tests.", "With spin–orbit coupling a gap in r²SCAN+rVV10 is usually too narrow, so it needn't be nearer the real one than the gap without."], "values": {"r²SCAN_gap_without_the_coupling_eV": 2.26, "r²SCAN_gap_with_the_coupling_eV": 2.16, "valence_top_at": "near k = (0.04, 0.04, 1.5)", "conduction_bottom_at": "near k = (0.18, 0.17, 0.02)", "valence_spin_splitting_meV": 3, "conduction_spin_splitting_meV": 180}, "structure": {"cell": {"a": 3.325, "c": 18.994}, "sites": [["Ta", "3a", 0, 0, 0], ["H", "3a", 0, 0, 0.3331], ["S", "3a", 0, 0, 0.581], ["S", "3a", 0, 0, 0.7522]], "relaxed_in": "r²SCAN+rVV10", "starting_structure": "a calculated one from the Alexandria database"}, "ground_state": {"method": "r²SCAN+rVV10", "program": "dft", "energy_above_hull_meV_per_atom": 0, "magnetic_order": "none"}, "notes_on_the_results": {"notes": ["Without the coupling, neither edge is a threefold level that lies clear of the other bands, so no split-off energy is given.", "Spins at the valence edge: the band's two branches lie 2.5 meV apart. The edge lies 0.158 Å⁻¹ from the zone-boundary point k = (0, 0, 1.5), where time reversal makes them meet, and 118 meV higher than the band there. That is more than the splitting, so the edge has been moved by something else, and no linear coefficient describes it.", "Spins at the conduction edge: the band's two branches lie 180 meV apart, with their spins along [0 1 −3]. The edge is a valley away from the k-points at which time reversal makes them meet, so it has no linear coefficient."]}, "run_times": {"this_property": ["r²SCAN single point, 2 runs (4 atoms): 4 s (196 k-points) and 7 s (722 k-points) on 4 vCPUs (Intel Xeon).", "r²SCAN single point with band energies, 4 runs (4 atoms, 196 k-points): from 4 s (bands at 58 k-points) to 10 s (bands at 152 k-points) on 4 vCPUs (Intel Xeon), summing to 25 s.", "r²SCAN+SOC single point with band energies (4 atoms, 196 k-points, with a search for the band edges over many further k-points): 15 s on 4 vCPUs (Intel Xeon).", "Together these used 3.4 vCPU-minutes."]}}